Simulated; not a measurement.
{"formula": "FeVO4·H2O", "space_group": "P-1", "property": "magnetic ground state among collinear orders", "method": {"name": "r²SCAN+U (U = 2.5 eV on Fe and 1 eV on V)", "program": "dft", "known_error": "On oxides and halides with a U in our tests, it told rightly whether a magnet has a net moment or is an antiferromagnet in 158 of 184, missed measured ordered moments by 0.3 μB on average, and gave an order to 10 of 11 that really have none. Its competing phases and elements may have used one too. Put on one zero, their energies agreed within 0.13 meV per atom in nine of ten, but about one magnetic run in fifty ended in another state."}, "notes": ["The moments are spins alone, and a site's is that within a sphere whose radius is about 0.4 of its atom's shortest bond.", "A label such as O1 counts that element's sites, in the structure's order.", "In our tests on oxides, the gap in r²SCAN with a U missed measured ones by 0.5 eV on average, and was about as often too wide as too narrow."], "caution": "Some of these results are doubtful; see the notes after them.", "structure": {"cell": {"a": 5.478, "b": 5.654, "c": 6.654, "alpha": 100.65, "beta": 95.08, "gamma": 107.22}, "sites": [["Fe", "2i", 0.1354, 0.2206, 0.2006], ["V", "2i", 0.2407, 0.3772, 0.7454], ["O", "2i", 0.1192, 0.2631, 0.4956], ["O", "2i", 0.1237, 0.1365, 0.8811], ["O", "2i", 0.1456, 0.6334, 0.8353], ["O", "2i", 0.4095, 0.0344, 0.237], ["O", "2i", 0.4276, 0.5294, 0.2221], ["H", "2i", 0.3709, 0.8507, 0.2063], ["H", "2i", 0.4206, 0.8892, 0.8003]], "relaxed_in": "r²SCAN+U (U = 2.5 eV on Fe and 1 eV on V)", "starting_structure": "a measured one from the Crystallography Open Database"}, "values": {"magnetic_order": "antiferromagnetic", "kind_of_order_is_decided_in_this_method": true, "net_moment_μB_per_formula_unit": 0.0, "site_moments_μB": {"Fe": [3.98, -3.98], "O1": [0.06, -0.06], "O3": [0.07, -0.07], "O5": [0.09, -0.09]}, "list_of_orders": [{"order": "the ground state's order (spins opposed in all of the Fe–Fe pairs at 3.18 Å, all at 4.95 Å, half at 5.19 Å and all at 5.22 Å)", "energy_meV_per_magnetic_atom": -8.5}, {"order": "spins opposed in all of the Fe–Fe pairs at 3.18 Å, all at 4.95 Å, half at 5.19 Å and none at 5.22 Å", "energy_meV_per_magnetic_atom": -8.5}, {"order": "spins opposed in all of the Fe–Fe pairs at 3.18 Å, none at 4.95 Å, none at 5.19 Å and all at 5.22 Å", "energy_meV_per_magnetic_atom": -8.4}, {"order": "spins opposed in all of the Fe–Fe pairs at 3.18 Å, none at 4.95 Å, all at 5.19 Å and none at 5.22 Å", "energy_meV_per_magnetic_atom": -8.4}, {"order": "parallel spins", "energy_meV_per_magnetic_atom": 0}]}, "ground_state": {"method": "r²SCAN+U", "program": "dft", "energy_above_hull_meV_per_atom": 0}, "notes_on_the_results": {"notes": ["By their coarse meshes of k-points, the list's energies can be several meV off.", "Spins are opposed in all of the Fe–Fe pairs at 3.19 Å. The spins form alternating (102) layers, 2.6 Å apart.", "This is the lowest state found from 17 collinear starts. The list's distances and energies, per Fe, are from rougher runs with fewer k-points, on the structure relaxed from parallel spins. With the two compared states relaxed and with the full k-points, this state lies 9.0 meV per Fe below parallel spins. The list leaves out further states, from −7.8 up."]}}